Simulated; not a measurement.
{"formula": "CsRb(BH4)2", "space_group": "R-3m", "property": "relaxed structure and formation energy", "method": {"name": "r²SCAN", "program": "dft", "known_error": "On compounds other than oxides and halides in our tests, it missed measured formation enthalpies by 0.06 eV per atom and volumes by 1.6% on average. Its competing phases and elements may have used any of our builds. Put on one zero, their energies agreed within 0.13 meV per atom in nine of ten, but about one magnetic run in fifty ended in another state."}, "notes": ["A learned potential took the relaxation's first steps, and DFT finished it. No distortion of lower symmetry was looked for, except any that an order of spins or orbitals brings, so the crystal may be unstable against one.", "The hull is built from a list of measured and predicted phases of these elements, in the same method. Most of those were relaxed by a learned potential and then loosely by DFT, which in a few left the potential's cell as it was.", "The formation energy leaves out zero-point energy, which matters with so much hydrogen.", "A label such as H1 counts that element's sites, in the structure's order.", "The formation energy is relative to bcc Cs, bcc Rb, α-rhombohedral B and H₂ molecules.", "Our list of phases has no other structure of this formula, so none was compared.", "The gap in r²SCAN is typically 20 to 30% too narrow, by our tests."], "values": {"formation_energy_eV_per_atom": -0.455, "energy_above_hull_meV_per_atom": 2, "cohesive_energy_eV_per_atom": 3.16, "band_gap_eV": 6.05, "gap_is_direct": false, "least_direct_gap_eV": 6.18, "density_g_per_cm3": 2.27, "volume_Å3_per_atom": 15.13, "magnetic_order": "none", "dimensions_of_bonding": 3, "is_polar": false, "nearest_neighbours_Å": {"B–H": 1.23, "Rb–H": 2.97, "Cs–H": 3.07}, "neighbours": {"Cs": "12 H (6 at 3.07 and 6 at 3.11 Å)", "Rb": "12 H at 2.97 Å", "B": "4 H at 1.23 Å", "H1": "1 B at 1.23 Å and 3 Cs at 3.07 Å", "H2": "1 B at 1.23 Å, 2 Rb at 2.97 Å and 1 Cs at 3.11 Å"}, "lowest_mixture_of_other_formulas": [{"formula": "CsBH4", "space_group": "F-43m", "share_of_atoms": 0.5, "formation_energy_eV_per_atom": -0.46, "structure_is_from": "the Materials Project"}, {"formula": "RbBH4", "space_group": "P4_2/nmc", "share_of_atoms": 0.5, "formation_energy_eV_per_atom": -0.454, "structure_is_by_analogy": true}], "energy_above_that_mixture_meV_per_atom": 2}, "structure": {"cell": {"a": 5.059, "c": 24.567}, "sites": [["Cs", "3a", 0, 0, 0], ["Rb", "3b", 0, 0, 0.5], ["B", "6c", 0, 0, 0.2454], ["H", "6c", 0, 0, 0.2954], ["H", "18h", 0.132, 0.868, 0.771]], "relaxed_in": "r²SCAN", "before_relaxation": {"source": "a calculated one, made by putting other elements into a structure from the Materials Project or the Crystallography Open Database and relaxing it with the learned potential PET-OMat", "space_group": "R-3m", "cell": {"a": 5.1, "c": 24.98}, "sites": [["Cs", "3a", 0, 0, 0], ["Rb", "3b", 0, 0, 0.5], ["B", "6c", 0, 0, 0.2459], ["H", "6c", 0, 0, 0.2953], ["H", "18h", 0.1316, 0.8684, 0.7703]]}}, "notes_on_the_results": {"notes": ["No moments survive from a start with parallel spins.", "The band gap is indirect, from Γ to the zone-boundary point k = (0, 0.5, 1). The least direct gap lies at the zone-boundary point k = (0, 0.5, 1). Here k is in the reciprocal axes of the conventional cell."]}, "run_times": {"relaxation_and_ground_state": ["The learned potential PET-MAD, first guess at the structure, which DFT may not use (12 atoms): 13 s on 4 vCPUs (AMD EPYC).", "r²SCAN single point, 2 runs (12 atoms): 5 s (49 k-points, spin-polarised) and 6 s (242 k-points) on 4 vCPUs (AMD EPYC).", "r²SCAN relaxation (12 atoms, 49 k-points, 6 steps): 11 s on 4 vCPUs (Intel Xeon).", "r²SCAN single point with band energies, 2 runs (12 atoms, 49 k-points): 7 s (bands at 8 k-points) and 10 s (bands at 36 k-points) on 4 vCPUs (Intel Xeon).", "Together these used 3.5 vCPU-minutes."]}}